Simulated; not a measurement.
{"formula": "YPu2F8", "space_group": "C2/m", "property": "electric field gradients and quadrupole couplings", "method": {"name": "r²SCAN+U (U = 1 eV on Pu)", "program": "dft", "known_error": "In our tests on 74 crystals, none a known magnet or with a U, 83 quadrupole couplings lay typically 10% from the measured ones, but small ones can be far off, and in four salts with nearly degenerate d orbitals Fe's Mössbauer splittings were mostly 1.6 to 3 times too large."}, "notes": ["The gradients are for atoms at rest. Vzz is the tensor's principal value of largest size. A site's number counts its element's sites in the structure's order.", "Spin–orbit coupling is left out, which can move the gradients at and beside Pu. In our tests it moved some heavy elements' by next to nothing, and Bi's in Bi₂Se₃ by over half.", "The gradients are those of the magnetic state, whose order, uneven filling of the orbitals or slight distortion can give a site a gradient or an asymmetry that the structure's symmetry forbids. Where it makes a site's atoms differ, the largest is given.", "The remaining notes are on the crystal's structure and ground state.", "The ground state's moments on plutonium are the spins alone, without the orbital moments that spin–orbit coupling brings. The real moments on plutonium, and their order, may be quite different, and in many such metals they vanish.", "r²SCAN+U can choose the wrong magnetic order, or give one to a crystal that really has none."], "caution": "Some of these results are doubtful; see the notes after them.", "structure": {"cell": {"a": 12.937, "b": 3.995, "c": 7.38, "beta": 102.61}, "sites": [["Y", "2a", 0, 0, 0], ["Pu", "4i", 0.2347, 0, 0.7332], ["F", "4i", 0.0548, 0, 0.7453], ["F", "4i", 0.1926, 0, 0.0734], ["F", "4i", 0.3069, 0, 0.4475], ["F", "4i", 0.4249, 0, 0.8687]], "relaxed_in": "r²SCAN+U (U = 1 eV on Pu)", "starting_structure": "a calculated one from the Alexandria database"}, "values": {"sites": {"Y": {"Vzz_1e21_V_per_m2": -11.4, "asymmetry": 0.73}, "Pu": {"Vzz_1e21_V_per_m2": null}, "F1": {"Vzz_1e21_V_per_m2": 2.41, "asymmetry": 0.0, "Vzz_axis": "at 35° to its shortest bond (to Y)"}, "F2": {"Vzz_1e21_V_per_m2": -1.11, "asymmetry": 0.84, "Vzz_axis": "along b"}, "F3": {"Vzz_1e21_V_per_m2": -2.5, "asymmetry": 0.04, "Vzz_axis": "at 77° to its shortest bond (to Pu)"}, "F4": {"Vzz_1e21_V_per_m2": -3.01, "asymmetry": 0.92, "Vzz_axis": "at 82° to its shortest bond (to Y)"}}}, "ground_state": {"method": "r²SCAN+U", "program": "dft", "energy_above_hull_meV_per_atom": 117, "magnetic_order": "ferromagnetic", "kind_of_order_is_decided_in_this_method": false}, "notes_on_the_results": {"notes": ["In 10²¹ V/m², Vzz comes out as −13.1 (asymmetry 0.33) at Pu. That isn't given as a value, since the f shell may be partly filled, and this calculation can't be relied on for which of its orbitals are filled.", "By Löwdin's projections, F1's p orbital along the axis of Vzz holds 1.84 electrons, and the two across it 1.88 each on average; F3's p orbital along the axis of Vzz holds 1.88 electrons, and the two across it 1.84 each on average; F4's p orbital along the axis of Vzz holds 1.90 electrons, and the two across it 1.86 each on average. These counts move charge from anions to cations, so they compare only between sites with like neighbours, and to about 0.03 electron. In our tests an imbalance of under 0.2 electron followed the gradient poorly.", "At Y, a coarser mesh of k-points may change the gradient by up to a quarter, or by 0.04 × 10²¹ V/m² where it is small.", "Where the asymmetry is near 1, Vzz's sign and axis say little.", "The remaining notes are on the crystal's structure and ground state.", "The lowest calculated mixture of competing phases rests on the fitted energy of Pu, with which that metal's compounds can be off by 1 eV for each of its atoms. Alloys and other metal-rich compounds of Pu are left out in r²SCAN+U, and one of them might lower the mixture.", "The magnetic order is undecided, since the lowest states are too close to rank with confidence.", "The electrons with a U may settle in several states, and this is the lowest that a search found in this cell.", "The ground state's Fermi level lies about 0.1 eV above a gap of about 0.8 eV, with 1 electron between them for every 11 atoms, and about 0.2 eV below a gap of about 0.5 eV, with 1 hole between them for every 11 atoms.", "The crystal comes out as a metal with its U, which suits insulators: a U favours moments, and an order of charges or orbitals that would open a gap can be missed."]}, "run_times": {"this_property": ["r²SCAN+U single point with electric field gradients, 2 runs (11 atoms, spin-polarised): 77 s (540 k-points) and 2.5 min (1,024 k-points) on 16 vCPUs (Intel Xeon).", "r²SCAN+U single point (11 atoms, 540 k-points, spin-polarised): 1.8 min on 16 vCPUs (Intel Xeon).", "Together these used 89 vCPU-minutes."]}}